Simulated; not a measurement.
{"formula": "TlPu2F8", "space_group": "C2/m", "property": "magnetic ground state among collinear orders", "method": {"name": "r²SCAN+U (U = 1 eV on Pu)", "program": "dft", "known_error": "Our tests don't give its error for the magnetic order of a compound of Np or Pu, and it can choose the wrong order, or give one to a crystal that really has none."}, "notes": ["The moments are spins alone, and a site's is that within a sphere whose radius is about 0.4 of its atom's shortest bond.", "The values with spin–orbit coupling rest on a further run, with no atom moved and the spins started along c. All the others leave it out. A small change in an actinide's spin doesn't show that the coupling matters little.", "The polarisation is averaged over about 0.1 eV.", "The moments on plutonium are the spins alone, without the orbital moment, which opposes the spin and is usually as large or larger. The real moments on plutonium, and their order, may be quite different, or they may vanish. With five 5f electrons plutonium's real moment is about 1 μB at most, and with six it is zero, so a larger spin here doesn't mean a larger real moment."], "caution": "Some of these results are doubtful; see the notes after them.", "values": {"magnetic_order": "ferromagnetic", "kind_of_order_is_decided_in_this_method": false, "net_moment_μB_per_formula_unit": 9.0, "magnetisation_T": 0.61, "site_moments_μB": {"Pu": 4.03}, "spin_polarisation_at_fermi_level_percent": 100, "whole_band_gap_of_the_insulating_spin_eV": 4.65, "with_spin_orbit": {"sizes_of_spin_moments_μB": {"Pu": 3.87}, "net_spin_moment_μB_per_formula_unit": 8.68}, "without_it_on_the_same_k_points": {"sizes_of_spin_moments_μB": {"Pu": 4.03}, "net_spin_moment_μB_per_formula_unit": 9.0}, "list_of_orders": [{"order": "parallel spins", "energy_meV_per_magnetic_atom": 0}, {"order": "spins opposed in half of the Pu–Pu pairs at 3.93 Å, none at 4.44 Å and none at 5.50 Å", "energy_meV_per_magnetic_atom": 0.9}, {"order": "spins opposed in none of the Pu–Pu pairs at 3.93 Å, all at 4.44 Å and all at 5.50 Å", "energy_meV_per_magnetic_atom": 1.7}, {"order": "spins opposed in half of the Pu–Pu pairs at 3.93 Å, none at 4.44 Å and all at 5.50 Å", "energy_meV_per_magnetic_atom": 1.8}]}, "structure": {"cell": {"a": 7.136, "b": 11.044, "c": 4.442, "beta": 98.34}, "sites": [["Tl", "2a", 0, 0, 0], ["Pu", "4h", 0, 0.3244, 0.5], ["F", "4g", 0, 0.2658, 0], ["F", "4i", 0.3959, 0, 0.2424], ["F", "8j", 0.1908, 0.1486, 0.5751]], "relaxed_in": "r²SCAN+U (U = 1 eV on Pu)", "starting_structure": "a calculated one from the Alexandria database"}, "ground_state": {"method": "r²SCAN+U", "program": "dft", "energy_above_hull_meV_per_atom": 7}, "notes_on_the_results": {"notes": ["By their coarse meshes of k-points, the list's energies can be several meV off.", "The magnetic order is undecided, since the lowest states are too close to rank with confidence. One of them has opposed spins and no net moment, and the values are for another. The pairs that F bridges at over 140° are Pu–F–Pu at 4.44 Å (148°).", "This is the lowest state found from 16 collinear starts. The list's distances and energies, per Pu, are from rougher runs with fewer k-points, on the structure relaxed from parallel spins. With the full k-points, and relaxed only where that promised a gain, the best other state lies 1.4 meV per Pu higher. The list leaves out further states, from +3.0 up.", "An order of the f orbitals strains the crystal by up to 0.6% and shifts atoms by up to 0.03 Å, which is averaged out in the structure that is given.", "The electrons with a U may settle in several states, and this is the lowest that a search found in this cell. The orbitals with a U have less symmetry than the starting structure, and the atoms were free to follow. A run that starts from free atoms' orbitals, with high parallel spins, ends instead in another metallic state. That lies 14 meV per atom above the lowest state that a search of the orbitals finds, with both on a starting guess that a learned potential had relaxed and DFT hadn't.", "The ground state's Fermi level lies about 0.1 eV above a gap of about 1.4 eV, with 1 electron between them for every 11 atoms, and about 0.1 eV below a gap of about 0.6 eV, with 1 hole between them for every 11 atoms. It is a half-metal, with its gap in the minority spin.", "The crystal comes out as a metal with its U, which suits insulators: a U favours moments, and an order of charges or orbitals that would open a gap can be missed."]}}